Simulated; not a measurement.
{"formula": "C16H13NO4S", "space_group": "P-1", "property": "effective masses", "method": {"name": "r²SCAN+rVV10 without spin–orbit coupling or phonons, as the bare bands' conductivity masses, averaged over each edge's carriers at 300 K", "program": "The DFT code and BoltzTraP2 26.3.1"}, "notes": ["A carrier's mass is the harmonic mean over directions.", "The distance to the next band is the least at one k-point, among the states within 0.1 eV of the edge.", "A density-of-states mass gives the effective density of states at 300 K, and can lie under the conductivity mass where a band isn't parabolic.", "Values are capped at 50 mₑ. A heavier mass is only rough, and the interpolation's noise can make it far too light.", "Coordinates of k are in the reciprocal axes of the conventional cell.", "The remaining notes are on the crystal's structure and ground state.", "In a crystal of molecules, the gap in r²SCAN+rVV10 was typically 35 to 45% narrower than by G₀W₀ in our tests."], "structure": {"cell": {"a": 7.878, "b": 8.075, "c": 11.29, "alpha": 81.64, "beta": 86.56, "gamma": 70.79}, "sites": [["C", "2i", 0.0279, 0.0933, 0.2774], ["C", "2i", 0.0237, 0.7769, 0.541], ["C", "2i", 0.0864, 0.3543, 0.6423], ["C", "2i", 0.0885, 0.8401, 0.6305], ["C", "2i", 0.0947, 0.6487, 0.3579], ["C", "2i", 0.1543, 0.2231, 0.4598], ["C", "2i", 0.1844, 0.601, 0.9986], ["C", "2i", 0.2074, 0.0897, 0.2763], ["C", "2i", 0.2086, 0.295, 0.5548], ["C", "2i", 0.2232, 0.4198, 0.0273], ["C", "2i", 0.2682, 0.1542, 0.3658], ["C", "2i", 0.2785, 0.6642, 0.9044], ["C", "2i", 0.3529, 0.3045, 0.9621], ["C", "2i", 0.3938, 0.3061, 0.5544], ["C", "2i", 0.4098, 0.5508, 0.8389], ["C", "2i", 0.4463, 0.3697, 0.8687], ["H", "2i", 0.0663, -0.0084, 0.1174], ["H", "2i", 0.0859, 0.691, 0.0507], ["H", "2i", 0.1203, 0.4088, 0.7163], ["H", "2i", 0.1543, 0.3693, 0.1025], ["H", "2i", 0.2261, 0.8398, 0.6254], ["H", "2i", 0.2975, 0.0382, 0.2041], ["H", "2i", 0.383, 0.1631, 0.9854], ["H", "2i", 0.4061, 0.1531, 0.3618], ["H", "2i", 0.4113, 0.3725, 0.6277], ["H", "2i", 0.4212, 0.379, 0.47], ["H", "2i", 0.4867, 0.6018, 0.7691], ["H", "2i", 0.4949, 0.1743, 0.5629], ["H", "2i", 0.4482, 0.719, 0.18], ["O", "2i", 0.1428, 0.7148, 0.4531], ["O", "2i", 0.2121, 0.5972, 0.2843], ["O", "2i", 0.212, 0.9699, 0.9819], ["O", "2i", 0.3577, 0.9294, 0.7824], ["N", "2i", 0.0272, 0.9736, 0.8159], ["S", "2i", 0.2318, 0.8939, 0.8714]], "relaxed_in": "r²SCAN+rVV10", "starting_structure": "a measured one from the Crystallography Open Database"}, "values": {"electron_mass_mₑ": 3.9, "electron_masses_by_direction_mₑ": {"at 9° from the normal to the ac plane": 1.7, "at 6° from a": 6.0, "at 4° from the normal to the ab plane": "over 50"}, "electron_density_of_states_mass_mₑ": 4.5, "effective_density_of_conduction_states_at_300_K_per_cm3": 2.4e+20, "conduction_bottom_at": "zone-boundary point k = (0, 0.5, 0.5)", "distance_to_the_next_conduction_band_eV": 0.33, "hole_mass_mₑ": 9.0, "hole_masses_by_direction_mₑ": {"at 9° from b": 4.6, "at 9° from the normal to the ab plane": 10, "normal to the bc plane": 48}, "hole_density_of_states_mass_mₑ": 6.3, "effective_density_of_valence_states_at_300_K_per_cm3": 4e+20, "valence_top_at": "zone-boundary point k = (0.5, 0, 0)", "distance_to_the_next_valence_band_eV": 0.08}, "ground_state": {"method": "r²SCAN+rVV10", "program": "dft", "energy_above_hull_meV_per_atom": 225, "magnetic_order": "none"}, "notes_on_the_results": {"notes": ["Electrons, whose edge lies at the zone-boundary point k = (0, 0.5, 0.5): 1.69 mₑ at 9° from the normal to the ac plane, 6.04 at 6° from a and 58 at 4° from the normal to the ab plane, with a harmonic mean of 3.87. Their density-of-states mass, with all bands and valleys, is 4.48 mₑ. At the edge's own wavevector, the next band lies 0.58 eV higher. Among the states within 0.1 eV of the edge, that vertical distance falls to about 0.33 eV.", "The remaining notes are on the crystal's structure and ground state.", "Its volume ends 6% smaller than in the measured structure from which it began. The calculation leaves out thermal and zero-point expansion."], "on_the_method": {"known_error": "We have no test on crystals of molecules or on bands as narrow as its electrons' and holes', whose masses depend strongly on the functional, and whose real carriers often hop as small polarons."}}, "run_times": {"this_property": ["r²SCAN+rVV10 single point with band energies, 5 runs (70 atoms, 18 k-points): from 52 s (bands at 46 k-points) to 87 s (bands at 294 k-points) on 16 vCPUs (Intel Xeon), summing to 5.6 min.", "BoltzTraP2, band interpolation and Boltzmann transport (70 atoms, 4 bands, 571 irreducible k-points): 6 s on 4 vCPUs (AMD EPYC).", "Together these used 90 vCPU-minutes."]}}